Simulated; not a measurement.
{"material": "amorphous SiO₂/largely crystalline HfO₂ with an oxide layer of 75% Mg and 25% Y", "family": "dipole layers between amorphous silica and largely crystalline hafnia", "design": {"dopant": "Mg", "codopant": "Y", "share": 25}, "added_cations_1e14_per_cm2": {"Mg": 5.44, "Y": 1.81}, "method": "Learned potentials made this structure. NEP89 quenched the two films, and PET-MAD relaxed them, and then, with every mass set to 25 u, melted the middle of the stack at 5000 K, held it at 3200 K for 4.5 ps, cooled it to 1400 K in 9 ps and then to 100 K, and relaxed it. r²SCAN at 500 eV (PAW, Γ point, dipole correction) then relaxed it for up to 12 steps, towards 0.12 eV/Å. Atoms tagged 0 stayed where the potentials put them, and those tagged 2 moved as one body. The undoped stacks' and crystalline oxides' values were calculated beforehand in the DFT code, with the same PAW files. A threshold shift is the vacuum step of a blank, which is the same stack with a layer of HfO₂, less this stack's.", "check_against_measurements": "This method missed its check: for six elements, differences between mean shifts were 0.32 V off, where 0.25 was allowed and predicting no change gives 0.44. That supports a large change's direction, and not its size. The other quantities are unchecked. Measured with Y alone, in other stacks: −0.14 V for 0.1 nm of its oxide, and −0.22 V for 0.7 nm (Zheng et al., IEEE Transactions on Electron Devices, 2022).", "limits": "There is no silicon channel, gate metal or fixed charge, and the layer was put at the interface by hand. The potentials have no explicit long-range electrostatics. PET-MAD's energies favour large dipoles more than r²SCAN's do, so it probably exaggerates differences between layers. The slab's free faces can set its gap. The melt's height is fixed by an assumed volume for each oxide, which the added thickness mostly repeats.", "note": "This is one small glass. Its step scatters from glass to glass by 0.6 to 1.2 V, depending on the layer, so only the mean of many is a prediction. A state's shares are as the DFT code divides it among the atoms, and another division would give other shares.", "zero_of_the_shifts": "The blank only adds HfO₂ to HfO₂, which should shift nothing, yet its vacuum step lies 0.26 ± 0.05 V from that of the stack with no layer, for an unknown cause. So the zero of these shifts is unsure by about that much, and those from the blank were mostly more negative than the measured ones.", "threshold_shift_of_all_cells_V": {"mean": -0.3, "standard_error": 0.068, "cells": 128, "mean_from_the_stack_with_no_layer": -0.035}, "r2SCAN": {"vacuum_step_hafnia_less_silica_eV": -1.915, "slab_gap_eV": 3.251, "highest_filled_state_shares": {"Si": 0.03, "O": 0.96, "Hf": 0.0, "Mg": 0.01, "Y": 0.0}, "lowest_empty_state_shares": {"Si": 0.0, "O": 0.4, "Hf": 0.6, "Mg": 0.0, "Y": 0.0}, "threshold_shift_V": 0.131, "largest_force_left_eV_per_angstrom": 0.255, "dopants": {"Mg": {"effective_coordination_number": 4.3, "oxygen_bond_angstrom": 2.02, "share_of_its_oxygens_on_Si": 0.46, "share_of_its_oxygens_on_Hf": 0.54}, "Y": {"effective_coordination_number": 5.03, "oxygen_bond_angstrom": 2.273, "share_of_its_oxygens_on_Si": 0.44, "share_of_its_oxygens_on_Hf": 0.44}}, "Si_O_Si_bridges": 41, "oxygens_on_one_Si": 14, "O_O_bonds": 0}, "structure_from_the_learned_potentials": {"cell_angstrom": [10.5, 10.5, 28.0], "elements": "Si Si Si O O Si O Si O O O O O Si O Si O Si O O O Si O O Si O O O O O Si Si Si O Si Si O Si O O O O Si O Si O O O O O Si Si O O O Si Si O O O Si O O Si O O O O O O O O O O Hf O Hf Hf Hf O O Hf O O O O O O Hf Hf O Hf Hf O O Hf Hf O O Hf Hf Hf O O O Hf O Hf O Hf Hf O O O O O Hf O O Hf O O O O O O O O O O Hf O O O O O Hf O O Hf O O O Hf O O O Mg Mg O O Mg Mg O Mg O Mg Y O O Y", "tags": "01111111100001010101110111110010001100111110011111000000000100001001011121112222112112211221212212122121211122121112112211112121121122212122222111111111111111111", "positions_angstrom": [[6.223, 4.49, 6.416], [7.32, 3.665, 9.229], [9.216, 4.229, 11.548], [3.004, 2.502, 11.39], [6.55, 6.255, 17.202], [1.26, 5.253, 10.984], [1.066, 4.353, 9.628], [9.885, 2.243, 15.972], [2.262, 4.745, 12.249], [4.187, 0.811, 5.765], [7.568, 8.087, 5.867], [6.368, 3.982, 7.944], [7.666, 4.291, 5.668], [3.471, 7.238, 10.841], [9.73, 7.758, 7.348], [3.028, 0.89, 11.269], [4.166, 2.169, 7.959], [6.385, 3.633, 12.103], [9.373, 4.705, 7.602], [9.919, 2.986, 12.168], [1.718, 0.421, 10.468], [10.066, 9.036, 12.698], [4.89, 8.663, 6.22], [0.291, 8.758, 11.235], [6.912, 8.421, 12.464], [7.096, 5.454, 9.649], [6.851, 7.65, 11.027], [7.534, 0.41, 10.63], [3.679, 10.112, 8.059], [10.27, 10.38, 7.076], [7.614, 0.498, 9.064], [9.988, 9.17, 8.089], [6.169, 7.696, 6.676], [6.127, 0.39, 8.241], [6.337, 6.888, 9.678], [3.424, 3.556, 12.497], [9.416, 6.224, 5.318], [9.2, 7.764, 5.813], [10.267, 5.498, 11.562], [3.001, 7.799, 14.666], [3.199, 0.283, 12.751], [6.436, 7.616, 13.826], [1.442, 9.318, 10.246], [8.571, 9.499, 8.766], [10.389, 3.931, 8.615], [4.693, 6.752, 9.924], [7.968, 2.093, 8.654], [9.06, 3.905, 9.844], [2.959, 8.771, 10.579], [8.45, 8.913, 12.65], [9.216, 4.729, 5.972], [3.746, 9.859, 6.439], [6.428, 7.874, 8.299], [5.076, 3.48, 5.81], [2.205, 9.547, 5.898], [0.645, 10.102, 5.742], [0.906, 2.618, 6.073], [0.977, 9.071, 8.71], [0.717, 1.18, 5.27], [4.875, 4.332, 12.276], [3.995, 2.358, 6.339], [5.842, 6.102, 6.378], [2.51, 2.918, 5.947], [4.596, 0.791, 8.722], [4.428, 0.758, 10.36], [0.59, 2.769, 7.693], [10.373, 3.712, 5.396], [7.747, 4.545, 12.234], [10.183, 8.895, 5.047], [3.726, 7.114, 12.441], [6.353, 2.367, 13.145], [3.308, 3.199, 14.049], [9.839, 4.741, 21.131], [0.994, 8.709, 19.22], [8.049, 10.003, 17.735], [1.06, 6.062, 19.251], [1.09, 0.606, 21.424], [6.339, 8.515, 22.52], [2.835, 3.268, 22.523], [6.339, 9.988, 21.131], [9.736, 6.191, 17.202], [1.308, 10.133, 17.767], [6.338, 2.016, 20.938], [1.45, 5.644, 15.156], [4.478, 6.398, 18.908], [4.587, 1.972, 22.896], [1.089, 1.976, 22.896], [4.666, 0.983, 19.172], [9.893, 2.354, 18.927], [9.838, 3.27, 22.523], [2.84, 9.991, 21.137], [9.841, 7.538, 18.819], [6.336, 3.267, 22.522], [8.131, 3.409, 18.907], [1.089, 7.224, 22.896], [9.842, 8.519, 22.525], [4.854, 4.963, 17.391], [2.839, 2.019, 20.937], [6.583, 1.054, 17.063], [4.588, 0.605, 21.422], [4.586, 5.853, 21.416], [8.103, 4.991, 17.592], [6.342, 7.265, 20.934], [4.456, 10.006, 15.298], [8.084, 1.972, 22.894], [1.136, 7.874, 15.368], [6.452, 3.677, 16.884], [2.69, 7.532, 18.886], [8.09, 7.222, 22.89], [1.088, 5.858, 21.42], [6.352, 2.209, 18.734], [1.085, 4.419, 22.949], [4.759, 3.511, 18.896], [8.612, 2.014, 15.026], [2.752, 1.264, 17.195], [4.587, 4.413, 22.944], [1.081, 5.069, 17.284], [1.032, 3.475, 18.763], [9.845, 2.021, 20.939], [2.839, 8.517, 22.523], [1.476, 9.798, 15.778], [8.098, 0.862, 19.259], [9.869, 9.019, 17.265], [6.29, 8.977, 17.427], [8.087, 4.414, 22.945], [1.072, 0.982, 19.299], [9.841, 9.991, 21.136], [8.183, 6.054, 19.282], [2.932, 4.195, 17.321], [6.338, 4.738, 21.131], [2.93, 2.484, 18.758], [1.859, 7.002, 17.148], [4.59, 7.22, 22.889], [2.837, 7.268, 20.936], [9.849, 7.27, 20.937], [8.174, 8.64, 19.148], [8.087, 5.853, 21.418], [3.188, 9.235, 18.029], [2.836, 4.741, 21.134], [8.088, 0.603, 21.423], [4.591, 9.662, 22.948], [8.087, 9.663, 22.948], [1.091, 9.667, 22.953], [3.112, 5.855, 14.098], [0.06, 10.446, 13.231], [0.09, 7.875, 13.742], [9.868, 1.143, 17.237], [6.713, 2.206, 15.286], [4.09, 9.095, 13.306], [9.8, 3.67, 16.835], [6.463, 3.08, 10.563], [6.142, 0.834, 11.745], [4.692, 10.392, 17.32], [0.678, 2.121, 15.06], [6.528, 7.47, 18.901], [2.089, 6.486, 10.419], [9.876, 1.649, 13.421], [5.466, 7.878, 15.646], [5.8, 9.613, 12.493], [4.483, 5.745, 15.529], [2.644, 1.015, 14.862]]}, "structure_after_r2SCAN": {"cell_angstrom": [10.5, 10.5, 28.0], "elements": "Si Si Si O O Si O Si O O O O O Si O Si O Si O O O Si O O Si O O O O O Si Si Si O Si Si O Si O O O O Si O Si O O O O O Si Si O O O Si Si O O O Si O O Si O O O O O O O O O O Hf O Hf Hf Hf O O Hf O O O O O O Hf Hf O Hf Hf O O Hf Hf O O Hf Hf Hf O O O Hf O Hf O Hf Hf O O O O O Hf O O Hf O O O O O O O O O O Hf O O O O O Hf O O Hf O O O Hf O O O Mg Mg O O Mg Mg O Mg O Mg Y O O Y", "tags": "01111111100001010101110111110010001100111110011111000000000100001001011121112222112112211221212212122121211122121112112211112121121122212122222111111111111111111", "positions_angstrom": [[6.223, 4.49, 6.416], [7.373, 3.629, 9.168], [9.312, 4.315, 11.461], [3.033, 2.747, 11.325], [6.896, 6.769, 16.952], [1.25, 5.438, 10.826], [1.091, 4.446, 9.543], [10.241, 2.708, 15.636], [2.312, 5.015, 12.036], [4.187, 0.811, 5.765], [7.568, 8.087, 5.867], [6.368, 3.982, 7.944], [7.666, 4.291, 5.668], [3.465, 7.283, 10.596], [9.73, 7.758, 7.348], [3.035, 1.154, 11.165], [4.166, 2.169, 7.959], [6.46, 3.745, 11.964], [9.373, 4.705, 7.602], [10.165, 3.119, 11.982], [1.779, 0.586, 10.334], [10.03, 9.084, 12.652], [4.89, 8.663, 6.22], [0.419, 8.999, 11.266], [6.928, 8.406, 12.361], [7.114, 5.453, 9.629], [6.645, 7.644, 10.964], [7.504, 0.42, 10.619], [3.679, 10.112, 8.059], [10.27, 10.38, 7.076], [7.616, 0.487, 9.053], [9.988, 9.17, 8.089], [6.169, 7.696, 6.676], [6.127, 0.39, 8.241], [6.293, 6.842, 9.601], [3.53, 3.924, 12.283], [9.416, 6.224, 5.318], [9.2, 7.764, 5.813], [10.256, 5.663, 11.406], [3.065, 8.264, 14.286], [3.209, 0.52, 12.626], [6.671, 7.627, 13.755], [1.502, 9.466, 10.184], [8.571, 9.499, 8.766], [10.389, 3.931, 8.615], [4.618, 6.703, 9.661], [8.01, 2.069, 8.614], [9.088, 3.898, 9.798], [3.032, 8.895, 10.548], [8.474, 8.88, 12.331], [9.216, 4.729, 5.972], [3.746, 9.859, 6.439], [6.428, 7.874, 8.299], [5.076, 3.48, 5.81], [2.205, 9.547, 5.898], [0.645, 10.102, 5.742], [0.906, 2.618, 6.073], [0.977, 9.071, 8.71], [0.717, 1.18, 5.27], [5.014, 4.539, 11.941], [3.995, 2.358, 6.339], [5.842, 6.102, 6.378], [2.51, 2.918, 5.947], [4.596, 0.791, 8.722], [4.448, 0.872, 10.348], [0.59, 2.769, 7.693], [10.373, 3.712, 5.396], [7.861, 4.57, 12.171], [10.183, 8.895, 5.047], [3.829, 7.156, 12.167], [6.349, 2.537, 13.071], [3.542, 3.765, 13.877], [10.235, 5.368, 20.783], [1.383, 9.297, 18.868], [8.469, 10.558, 17.353], [1.441, 6.655, 18.927], [1.486, 1.233, 21.076], [6.735, 9.142, 22.173], [3.231, 3.895, 22.175], [6.735, 10.615, 20.783], [10.086, 6.692, 16.872], [1.783, 10.718, 17.466], [6.734, 2.643, 20.59], [1.644, 5.954, 14.977], [4.823, 6.953, 18.632], [4.983, 2.598, 22.548], [1.485, 2.603, 22.548], [5.078, 1.549, 18.878], [10.247, 2.901, 18.567], [10.235, 3.897, 22.175], [3.236, 10.618, 20.789], [10.249, 8.08, 18.456], [6.732, 3.894, 22.174], [8.502, 4.001, 18.593], [1.485, 7.851, 22.548], [10.238, 9.146, 22.177], [5.227, 5.533, 17.115], [3.235, 2.646, 20.59], [6.993, 1.576, 16.805], [4.984, 1.232, 21.074], [4.982, 6.48, 21.068], [8.451, 5.546, 17.256], [6.738, 7.892, 20.586], [4.854, 10.744, 15.184], [8.481, 2.599, 22.546], [1.207, 8.515, 15.172], [6.781, 4.192, 16.575], [3.054, 8.06, 18.526], [8.486, 7.849, 22.542], [1.484, 6.485, 21.072], [6.743, 2.799, 18.422], [1.481, 5.046, 22.601], [5.14, 4.084, 18.622], [8.929, 2.458, 14.749], [3.12, 1.848, 16.949], [4.983, 5.04, 22.596], [1.408, 5.582, 16.966], [1.371, 4.052, 18.486], [10.241, 2.648, 20.591], [3.236, 9.144, 22.175], [1.882, 10.368, 15.5], [8.505, 1.435, 18.917], [10.27, 9.437, 16.791], [6.712, 9.504, 17.05], [8.483, 5.041, 22.597], [1.446, 1.572, 18.975], [10.237, 10.618, 20.788], [8.587, 6.659, 18.939], [3.288, 4.75, 17.082], [6.734, 5.365, 20.783], [3.281, 3.117, 18.469], [2.112, 7.6, 16.788], [4.986, 7.847, 22.542], [3.234, 7.895, 20.588], [10.245, 7.897, 20.589], [8.619, 9.254, 18.79], [8.484, 6.48, 21.07], [3.633, 9.757, 17.709], [3.232, 5.368, 20.786], [8.484, 1.23, 21.075], [4.987, 10.288, 22.6], [8.483, 10.29, 22.6], [1.487, 10.294, 22.605], [3.269, 6.226, 13.981], [-0.164, 10.444, 13.414], [0.111, 7.925, 13.651], [10.236, 1.613, 16.919], [7.028, 2.631, 15.063], [3.846, 9.151, 12.634], [10.178, 4.117, 16.523], [6.56, 3.053, 10.502], [6.175, 0.886, 11.795], [5.156, 10.955, 17.147], [1.009, 2.479, 14.712], [6.964, 8.064, 18.546], [2.008, 6.695, 10.193], [10.204, 1.793, 13.255], [5.587, 8.585, 15.266], [5.794, 9.616, 12.532], [4.644, 6.395, 15.385], [3.141, 1.522, 14.681]]}, "run_times": ["melt and quench of 2 cells with the learned potential PET-MAD, 64 runs (161 atoms): 2,203 to 5,291 s each on 4 vCPUs (AMD EPYC, Intel Xeon).", "r²SCAN relaxation, 128 runs (161 atoms): 107 to 1,640 s each on 16 vCPUs (AMD EPYC, Intel Xeon).", "HSE06 single point, 4 runs (161 atoms): 355 to 599 s each on 16 vCPUs (AMD EPYC)."]}